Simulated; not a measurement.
{"series": "WCl6* + H* → WCl5* + HCl*, on the clean faces of conductors", "what_changes": "the face", "about": "These values are gathered from the members' own records, and the series may have further members that aren't given here. A pair of members is compared in the methods that have both. The methods disagree on it if two put it in opposite orders, each by more than any stated margin, and it's otherwise too close to tell if one is within that margin. Signs are counted likewise. A percentage is null where the mean size is within the margin. Agreement between methods doesn't show that they're right.", "quantities": [{"quantity": "the reaction's energy, in eV", "methods_and_checks": ["Plane-wave PAW DFT. rev-vdW-DF2 made the structures and vibrations, from starts that learned potentials proposed, and r²SCAN+rVV10, optB88-vdW and RPBE are single points on those structures. optB88-vdW is close kin to rev-vdW-DF2, so their agreement shows little, and RPBE has no dispersion, so it binds large fragments too weakly. A star marks what is adsorbed. Each fragment is alone in its cell on a clean face, where a film that grows is crowded and rough. Energies are electronic, with no zero-point energy unless they say so. Against 9 binding energies of H, O and small molecules on Ru, Rh and Ir, derived from measurements, the mean absolute error was 0.33 eV (29% of the mean size) in rev-vdW-DF2, 0.49 (43%) in r²SCAN+rVV10, 0.33 (29%) in optB88-vdW and 0.29 (25%) in RPBE. In rev-vdW-DF2, all of them were too strong. RPBE's error is mostly that of NH₃ and two alkanes, which it binds too weakly or not at all. In rev-vdW-DF2, 7 differences between them of over 0.2 eV (0.61 on average) were 25% off, and 100% had the right sign. So rev-vdW-DF2 missed our pass mark (0.2 eV and 25%, with differences under 50% off and 85% right in sign). Trends between faces are barely tested. No measured case had a halogen, a precursor or a large ligand, or was on Mo or a compound. In all 26 whole reactions that were checked against tabulated enthalpies (of metal halides, carbonyls and RuO₄), all four methods put the way from the gaseous precursor to the film too far uphill, by a mean 1.6 to 1.9 eV a molecule (47% to 57% of the mean size). Their spread doesn't show this error, and how it's shared among the steps is unknown."], "members": [{"member": "W(110)", "note": "WCl6* is taken as it lands from the gas, with no full bond from its W to the slab. A form with one may be much lower, and may be the one in which it lands on another face.", "rev-vdW-DF2": -1.59, "r²SCAN+rVV10": -1.48, "optB88-vdW": -1.42, "RPBE": -1.04}, {"member": "tetragonal WSi₂(112)", "note": "WCl6* is taken as it lands from the gas, with no full bond from its W to the slab. A form with one may be much lower, and may be the one in which it lands on another face.", "rev-vdW-DF2": 0.24, "r²SCAN+rVV10": 0.42, "optB88-vdW": 0.42, "RPBE": 0.74}], "agreement": {"margin": 0.05, "all methods but RPBE": {"on_each_member's_sign": {"agree": 2, "disagree": 0}, "on_each_pair's_order": {"agree": 1, "disagree": 0}}, "all methods": {"on_each_member's_sign": {"agree": 2, "disagree": 0}, "on_each_pair's_order": {"agree": 1, "disagree": 0}}, "r²SCAN+rVV10 against rev-vdW-DF2": {"on_each_member's_sign": {"agree": 2, "disagree": 0}, "on_each_pair's_order": {"agree": 1, "disagree": 0}, "mean_difference": 0.145, "mean_absolute_difference_as_percent_of_the_mean_size": 15.8, "mean_absolute_difference_in_changes_between_members_as_percent_of_their_mean_size": 3.8}, "optB88-vdW against rev-vdW-DF2": {"on_each_member's_sign": {"agree": 2, "disagree": 0}, "on_each_pair's_order": {"agree": 1, "disagree": 0}, "mean_difference": 0.175, "mean_absolute_difference_as_percent_of_the_mean_size": 19.1, "mean_absolute_difference_in_changes_between_members_as_percent_of_their_mean_size": 0.5}, "RPBE against rev-vdW-DF2": {"on_each_member's_sign": {"agree": 2, "disagree": 0}, "on_each_pair's_order": {"agree": 1, "disagree": 0}, "mean_difference": 0.525, "mean_absolute_difference_as_percent_of_the_mean_size": 57.4, "mean_absolute_difference_in_changes_between_members_as_percent_of_their_mean_size": 2.7}}}, {"quantity": "the barrier, as the rise from the reactants to the highest of them, the top and the products, in eV", "methods_and_checks": ["Plane-wave PAW DFT. rev-vdW-DF2 made the structures and vibrations, from starts that learned potentials proposed, and r²SCAN+rVV10, optB88-vdW and RPBE are single points on those structures. optB88-vdW is close kin to rev-vdW-DF2, so their agreement shows little, and RPBE has no dispersion, so it binds large fragments too weakly. A star marks what is adsorbed. Each fragment is alone in its cell on a clean face, where a film that grows is crowded and rough. Energies are electronic, with no zero-point energy unless they say so. Against 15 barriers of small molecules on Ru, Rh, Ir and NiAl, derived from measurements (three are those of functionals that match molecular beams, one of them RPBE), the mean absolute error was 0.41 eV (46% of the mean size) in rev-vdW-DF2, 0.50 (55%) in r²SCAN+rVV10, 0.35 (39%) in optB88-vdW and 0.16 (18%) in RPBE. On average rev-vdW-DF2 put the 7 from the gas 0.56 eV (77%) too low, the 5 splittings on the surface 0.29 eV (31%) too low and the 3 recombinations 0.28 eV (22%) too high. In rev-vdW-DF2, 29 differences between them of over 0.2 eV (0.87 on average) were 58% off, and 86% had the right sign. So rev-vdW-DF2 missed our pass mark (0.2 eV and 25%, with differences under 50% off and 85% right in sign). RPBE met it. Trends between faces are barely tested. No measured case had a halogen, a precursor or a large ligand, or was on Mo or a silicide. In all 26 whole reactions that were checked against tabulated enthalpies (of metal halides, carbonyls and RuO₄), all four methods put the way from the gaseous precursor to the film too far uphill, by a mean 1.6 to 1.9 eV a molecule (47% to 57% of the mean size). Their spread doesn't show this error, and how it's shared among the steps is unknown."], "members": [{"member": "W(110)", "note": "On the lowest proposed path DFT couldn't converge this step's saddle, so the barrier is only an estimate, which may be too high or too low. Further bonds part past its top. WCl6* is taken as it lands from the gas, with no full bond from its W to the slab. A form with one may be much lower, and may be the one in which it lands on another face.", "r²SCAN+rVV10": 0.39, "optB88-vdW": 0.52, "RPBE": 0.42}, {"member": "tetragonal WSi₂(112)", "note": "On the lowest proposed path DFT couldn't converge this step's saddle, so the barrier is only an estimate, which may be too high or too low. WCl6* is taken as it lands from the gas, with no full bond from its W to the slab. A form with one may be much lower, and may be the one in which it lands on another face.", "r²SCAN+rVV10": 1.33, "optB88-vdW": 1.29, "RPBE": 1.22}]}]}